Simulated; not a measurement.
{"title": "A matched pair for the selective deposition of Al₂O₃: AlMe₃, with no inhibitor, on oxidised Ru and on SiO₂", "precursor": "AlMe₃ [trimethylaluminium]", "series": ["Selective deposition: AlMe₃ [trimethylaluminium], with no inhibitor, on two surfaces. The first is each member in turn, and the second is amorphous SiO₂ with 4.1 OH per nm²", "Selective deposition: each precursor, with no inhibitor, on two surfaces. The first is a disordered RuO₂ layer on Ru(0001), with 3.8 OH per nm² (a model of ruthenium's native oxide), and the second is amorphous SiO₂ with 4.1 OH per nm²"], "method": "Plane-wave PAW DFT, on periodic slabs. Learned potentials quenched any glass and proposed the poses and paths, and r²SCAN+rVV10 refined the lowest, so it gives the structures, bond lengths and charges. The other functionals' energies are single points on those structures, with hybrids only where the slab has a gap. A lower pose or path may exist, and only a few sorts of first reaction were searched.", "known_errors": "Such calculations failed our test of whether they predict a measured selectivity. A kinetic rule, which we fixed beforehand, turned their energies into a call of growth on one surface, on the other, or with no selectivity. It was right for 22 of 50 published cases (44%), where always saying “no selectivity” is right for 25. Of the 25 selective cases it got 6 and had 3 backwards, and it called 9 of the other 25 selective. Where all the functionals agreed it was right for 19 of 38. On 24 further cases it got 11, as does that same guess. This tests the slabs, the energies and that rule together, and says nothing of any one energy's accuracy. The simpler comparisons of rates that are given here weren't tested themselves, and neither they nor the methods' agreement should be read as a forecast of whether or where a film grows. Each surface is one small, ideal patch, which is taken to stay as it is. A rate is that of the most reactive site that was found, however scarce, so a face with few such sites can seem as reactive as one with many. Steps, grain boundaries, dirt, later reactions, the precursor's decomposition in the gas and the growth of nuclei are left out, so a ratio of first steps' rates isn't a film's selectivity. This method's transition states missed our check against measurements: r²SCAN+rVV10 put 18 of 19, mostly of small molecules on silicon and metals, lower against the gas than experiments do, and was off by 0.38 eV on average (76% of their mean size, or 3.7 decades in a rate at 250 °C), and rev-vdW-DF2 by 0.30 eV (59%). A second check judged r²SCAN+rVV10's mean errors by pass marks that we fixed beforehand. Its measurements are mostly of small molecules, and its desorptions mostly of weakly bound ones, near 200 K. The 55 free-energy barriers to desorption from metals were 22% off, mostly too high, which passes, but is no better than guessing one value for all (rev-vdW-DF2 was 30% off, mostly too low, and misses). Without Au and Ag r²SCAN+rVV10's error is 32%, which would miss. The 31 on bare oxides and graphite were 18% off, which passes (rev-vdW-DF2 was 29% off, and misses). The 20 prefactors of desorption were 1.5 decades off, mostly too high, which only just passes, but is no better than guessing one value for all. The 16 free-energy barriers to a first reaction on metals were 26% off, mostly too low, which misses (rev-vdW-DF2 was 26% off, mostly too low, and misses). The 14 free-energy barriers to a layer's decomposition on metals were 51% off, mostly too high, which misses, and is no better than guessing one value for all (rev-vdW-DF2 was 50% off, and misses). The worst was four times too high, in a perfect layer that left its fragments no free site, and 3 more layers gave no value. The 10 chances that a precursor reacts at a collision were 4.2 decades off, too high in 8, which misses, and is no better than guessing one value for all (rev-vdW-DF2 was 4.0 decades off, too high in 8, and misses). About half of those references are our estimates from the dose that saturates a face, whereas the calculation is for its best site. The 12 chances that H₂ or CH₄ reacts at a collision with a metal were 1.6 decades off, too high in 12, which passes (rev-vdW-DF2 was 1.0 decades off, too high in 10, and passes). The 43 full layers' densities were 27% off, which misses. On metals the outcome was right for 42 of 43 molecules that react on heating, and 18 of 27 that leave whole, which misses. Another 5 of its slowest cases hadn't ended. No rate was checked for a precursor of Mo, Ru or Hf, on a native oxide, or for any precursor on a layer. The SiO₂ slab isn't in its lowest form. The values here count from the slab as it was prepared, unless they say otherwise.", "definitions": "Energies are electronic ones, in eV, with no zero-point term. A binding energy, a top and a reaction energy count from the surface and the molecule apart, and are negative where they lie lower. A reaction's top is its highest saddle, or what stands in for one, and its products may lie higher still. Its barrier is that top above the whole molecule's bound state, as it's given. No barrier was searched between that state and the gas or a path's start, so the desorption barrier is taken as the binding's size. A reaction's values are those of the site where its path was followed, and its product may lie lower at another. A table of the fastest reaction's rates takes each method's own fastest at each temperature. A star marks what is bound to the surface, and ·H a molecule or ligand that has taken up a hydrogen.", "rates": {"about": "Rates are by transition-state theory, from each named method's energies on r²SCAN+rVV10's structures, with a value for each temperature. The spread is the range of the methods' logarithms. rev-vdW-DF2 and optB88-vdW are close kin, so their agreement shows little. Gases are ideal, with their translation, rigid rotation, symmetry number and spin. Calculated vibrations are r²SCAN+rVV10's harmonic ones, of the whole molecule and of the surface's light atoms that it engages. A small imaginary one counts as real, and any under 50 cm⁻¹ is raised to that. Estimated vibrations come from a rule of ours, which turns a gas's rigid motions into soft vibrations and is fitted to calculated ones, so their prefactors are only typical ones. On 919 calculated states, most of them outside that fit, it misses the free energy's thermal part by 12% on average (about 13-fold in a rate at 280 °C), and by far more with bulky ligands, so it's shifted to match a like calculated state where there is one. Every site is taken to cover 0.2 nm², to match the calculated one, to ignore its neighbours and to trap each molecule that strikes it while it's empty. Desorption follows from that by detailed balance. “At once” marks a constant over kT/h, about 10¹³ s⁻¹, where this theory fails and no spread is given. A reaction's rate is how fast an unreacted site is converted for good, if that were its only reaction. A product can fall back until its by-product leaves, or until a further step uses it up, which is assumed to take a second. Only the time that a site spends unreacted is counted, unless a reaction's note says otherwise, so a rate can exceed that step's. A reaction with no barrier, whose product lies below the bound molecule, is taken straight from the gas, with no wait as that molecule, so its rate is an upper limit. The rate includes the wait for a molecule, so it can't exceed the collisions, and methods that all reach that limit may still differ on the barrier. Tunnelling, other conformers and a weakly bound molecule's free gliding are left out, so the spread isn't the whole error. These are single steps on an ideal face, and not rates of growth.", "celsius": [150, 250, 350], "pressures_Pa": {"precursor": 10}}, "surfaces": {"oxidised Ru": {"is": "a disordered RuO₂ layer on Ru(0001), with 3.8 OH per nm² (a model of ruthenium's native oxide)", "note": "This is one patch of 1.6 nm², whose sites differ from each other and from other patches', and it has many forms of much the same energy. Its thickness and oxygen content were set, and not calculated. In r²SCAN+rVV10 some of its Ru have weak moments, which weren't checked against a measurement.", "work_function_eV": {"r²SCAN+rVV10": 5.54}}, "SiO₂": {"is": "amorphous SiO₂ with 4.1 OH per nm²", "note": "This is one patch of 1.5 nm² of one glass, whose sites differ from each other and from other patches'. It has strained small rings, and hollows about 5 Å deep.", "slab's_band_edges_from_the_vacuum_eV": {"r²SCAN+rVV10": {"highest_filled": -8.15, "lowest_empty": -1.93}, "HSE06-D3(BJ)": {"highest_filled": -9.09, "lowest_empty": -1.75}}}}, "precursor_on_the_clean_surfaces": {"oxidised Ru": {"cell": "1.57 nm², 132 atoms before the gas, 1×1 k-points and 540 eV", "doubts": ["Some of these results are doubtful; see the notes after them."], "whole_molecule": {"held_by": "1 bond between its Al and the face's O and 2 bonds between its C and the face's Ru", "shortest_distances_Å": {"its Al to the face's O": 1.78, "its C to the face's Ru": 2.18}, "its_most_stretched_bond": "Al–C, by 11%", "bader_charge_of_the_bound_molecule_e": 0.88, "binding_energy_eV": {"r²SCAN+rVV10": -2.31, "rev-vdW-DF2": -1.74, "optB88-vdW": -1.88, "spread": "0.57 eV (25%)"}, "vibrations": "calculated", "desorption": {"log10_prefactor_per_second_at_250_C": 19.8, "log10_rate_constant_per_second": {"r²SCAN+rVV10": [-6.1, -1.1, 2.3], "rev-vdW-DF2": [0.7, 4.4, 6.9], "optB88-vdW": [-0.9, 3.1, 5.8], "spread": [6.8, 5.5, 4.6]}}}, "fastest_reaction_by_r²SCAN+rVV10_at_250_C": {"equation": "AlMe₃ → AlMe₂* + Me* (one of its paths)", "doubts": ["Some of these results are doubtful; see the notes after them."], "sort": "scission of its Al–Me bond", "bader_charge_of_the_gas's_atoms_at_its_end_e": 0.88, "reaction_energy_eV": {"r²SCAN+rVV10": -2.56, "rev-vdW-DF2": -2.11, "optB88-vdW": -2.31, "spread": "0.45 eV (18%)"}, "vibrations": "calculated", "notes_on_the_results": {"doubts": ["No barrier was found on the path to its product, so its rate is an upper limit."]}}, "log10_rate_of_the_fastest_reaction_per_site_per_second": {"r²SCAN+rVV10": [4.5, 4.4, 4.4], "rev-vdW-DF2": [4.5, 4.4, 4.4], "optB88-vdW": [4.5, 4.4, 4.4], "spread": [0.0, 0.0, 0.0]}, "other_reactions": [{"equation": "AlMe₃ → AlMe₂* + Me* (one of its paths)", "doubts": ["Some of these results are doubtful; see the notes after them."], "r²SCAN+rVV10": {"reaction_energy_eV": -3.19}, "notes_on_the_results": {"doubts": ["Its reaction energy is that of a lower form of the product, to which no way was calculated."]}}, {"equation": "O–H* + AlMe₃ → O–AlMe₂* + CH₄", "r²SCAN+rVV10": {"reaction_energy_with_the_by_product_in_the_gas_eV": -2.24, "the_same_with_the_product_settled_to_a_lower_form_which_the_rates_do_not_use_eV": -2.35}}, {"equation": "AlMe₃ → C₃H₈Al* + H*, by C–H scission", "doubts": ["Some of these results are doubtful; see the notes after them."], "r²SCAN+rVV10": {"reaction_energy_eV": -1.82}, "notes_on_the_results": {"doubts": ["At 250 °C its product mostly falls back.", "Its path passes through a minimum at -2.77 eV in r²SCAN+rVV10, and its rate includes the wait there, with another state's vibrations standing in for that minimum's. At 250 °C its product mostly returns to that minimum, so that wait rests on the assumed further step, and would be shorter if that is quicker."]}}], "notes_on_the_results": {"doubts": ["The face has rearranged under the bound molecule, in that 1 of its Ru–O bonds parted. The binding includes that, and no barrier to it was searched for.", "In r²SCAN+rVV10 the sizes of the face's moments grow by 3 μB in all under the bound molecule, and the binding includes that change.", "The search for poses also met a reacted state (AlMe₃ → AlCH₃* + C₂H₆*) at about -5.7 eV in r²SCAN+rVV10, below the bound molecule and every product on the surface that is given. No path to it is given, so the molecule may be held more firmly than these values and rates suggest."]}}, "SiO₂": {"cell": "1.45 nm², 101 atoms before the gas, 1×1 k-points and 540 eV", "whole_molecule": {"held_by": "1 bond between its Al and the face's O", "shortest_distances_Å": {"its Al to the face's O": 1.99}, "bader_charge_of_the_bound_molecule_e": 0.03, "binding_energy_eV": {"r²SCAN+rVV10": -1.15, "rev-vdW-DF2": -0.95, "optB88-vdW": -1.08, "HSE06-D3(BJ)": -1.1, "ωB97M-V": -1.09, "spread": "0.20 eV (17%)"}, "vibrations": "calculated", "desorption": {"log10_prefactor_per_second_at_250_C": 18.2, "log10_rate_constant_per_second": {"r²SCAN+rVV10": [5.7, 8.1, 9.7], "rev-vdW-DF2": [8.0, 10.0, 11.3], "optB88-vdW": [6.4, 8.7, 10.2], "HSE06-D3(BJ)": [6.2, 8.5, 10.0], "ωB97M-V": [6.4, 8.6, 10.2], "spread": [2.3, 1.9, 1.6]}}}, "fastest_reaction_by_r²SCAN+rVV10_at_250_C": {"equation": "O–H* + AlMe₃ → O–AlMe₂* + CH₄", "sort": "exchange of its Me with the face's O–H", "lengths_at_its_top_Å": {"O–H, parting": 1.19, "Al–C, parting": 2.09, "H–C, forming": 1.46, "Al–O, forming": 2.98}, "barrier_eV": {"r²SCAN+rVV10": 0.24, "rev-vdW-DF2": 0.16, "optB88-vdW": 0.15, "HSE06-D3(BJ)": 0.22, "ωB97M-V": 0.37, "spread": "0.22 eV (92%)"}, "reaction_energy_with_the_by_product_in_the_gas_eV": {"r²SCAN+rVV10": -2.43, "rev-vdW-DF2": -2.33, "optB88-vdW": -2.48, "HSE06-D3(BJ)": -2.44, "ωB97M-V": -2.39, "spread": "0.15 eV (6%)"}, "the_same_with_the_product_settled_to_a_lower_form_which_the_rates_do_not_use_eV": {"r²SCAN+rVV10": -2.74, "rev-vdW-DF2": -2.54, "optB88-vdW": -2.68, "HSE06-D3(BJ)": -2.66, "ωB97M-V": -2.68, "spread": "0.20 eV (7%)"}, "desorption_barrier_of_the_by_product_eV": {"r²SCAN+rVV10": 0.21, "rev-vdW-DF2": 0.2, "optB88-vdW": 0.3, "HSE06-D3(BJ)": 0.24, "ωB97M-V": 0.22, "spread": "0.10 eV (48%)"}, "vibrations": "calculated", "log10_prefactor_per_second_at_250_C": 12.9}, "log10_rate_of_the_fastest_reaction_per_site_per_second": {"r²SCAN+rVV10": [4.5, 4.4, 4.4], "rev-vdW-DF2": [4.5, 4.4, 4.4], "optB88-vdW": [4.5, 4.4, 4.4], "HSE06-D3(BJ)": [4.5, 4.4, 4.4], "ωB97M-V": [4.5, 4.4, 4.3], "spread": [0.0, 0.0, 0.1]}, "other_reactions": [{"equation": "AlMe₃ → AlC₂H₆* + CH₃*", "r²SCAN+rVV10": {"reaction_energy_eV": -2.67}}]}}, "comparison": {"about": "These are calculated steps on ideal slabs, and no forecast of whether or where a film grows, even where the methods agree. A rule that we built on such steps called 22 of 50 published cases of selective deposition rightly (44%), where always saying “no selectivity” gets 25. What follows comes from the same states as the rates above. The precursor's uptake is how often an empty site gains it for at least a second. Where the bound molecule stays that long, every collision is assumed to count, less any that a calculated saddle before that state turns back. Otherwise it's the collisions times the chance of its likeliest reaction that leaves its central atom there. It has a range where a product can fall back or carry that atom off, or where the whole molecule, if it ignored its neighbours, would fill most sites but leaves within a second, as the further step that uses that state up takes a second or no time. Where r²SCAN+rVV10 has a by-product leave within that second, its calculated exit is the further step, and gives no range.", "log10_of_the_precursor's_uptake_on_oxidised Ru_over_that_on_SiO₂": {"r²SCAN+rVV10": [0.0, 0.0, 0.0], "rev-vdW-DF2": [0.0, 0.0, 0.0], "optB88-vdW": [0.0, 0.0, 0.0], "spread": [0.0, 0.0, 0.0]}, "at_250_C": "By r²SCAN+rVV10, on oxidised Ru the precursor binds by 2.3 eV and stays, and is assumed to be taken up at every collision, which is an upper limit, as any barrier on its way in is left out. On oxidised Ru the face has to rearrange to reach its bound state. On SiO₂ the precursor is taken up by reacting (O–H* + AlMe₃ → O–AlMe₂* + CH₄), at about 10^4 s⁻¹. Its calculated uptake is within tenfold on the two by all 3 methods. It's over 1 s⁻¹ on both by all 3 methods."}, "run_times": {"about": "Measured hours of all the calculations that this pair draws on, most of which other records share. A card is a GPU.", "programs": ["dft", "dft", "PET-MAD-S 1.6.0", "PET-OMat-S 1.0.0", "dft-python", "dft-python", "simple-dftd3 1.7"], "r²SCAN+rVV10": {"core_hours": 1306.4, "card_hours": 0.79}, "rev-vdW-DF2": {"core_hours": 111.88}, "optB88-vdW": {"core_hours": 133.53}, "HSE06-D3(BJ)": {"core_hours": 0.72, "card_hours": 0.05}, "ωB97M-V": {"core_hours": 2.27, "card_hours": 0.08}, "searches, and other runs": {"core_hours": 787.24, "card_hours": 0.05}}}